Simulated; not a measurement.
{"formula": "HfV2", "space_group": "Fd-3m", "property": "relaxed structure and ground state", "method": {"name": "rVV10", "program": "VASP 6.6.1", "in_general": "The crystal is relaxed with density functional theory in VASP, a plane-wave PAW code, using rVV10, a nonlocal van der Waals functional, with spin. DFT starts from a learned potential's guess (PET-MAD or PET-OMat) where that lies near the starting structure, and from the starting structure too where the guess goes far. A few collinear magnetic orders are tried wherever a moment survives, and the relaxation keeps the starting symmetry unless such an order lowers it. All this is at 0 K, for perfectly ordered crystals, without zero-point energy, spin–orbit coupling or a Hubbard U. VASP gives the energies, forces and stresses, and our own optimiser moves the atoms and the cell, with the stress corrected for the finite cutoff."}, "structure": {"origin_choice": 2, "cell": {"a": 7.344}, "sites": [["Hf", "8a", 0.125, 0.125, 0.125], ["V", "16d", 0.5, 0.5, 0.5]], "relaxed_in": "rVV10", "starting_structure": "a measured one from the Crystallography Open Database", "before_relaxation": {"space_group": "Fd-3m", "origin_choice": 2, "cell": {"a": 7.387}, "sites": [["Hf", "8a", 0.125, 0.125, 0.125], ["V", "16d", 0.5, 0.5, 0.5]]}}, "values": {"volume_Å3_per_atom": 16.51, "density_g_per_cm3": 9.4, "formation_energy_eV_per_atom": 0.04, "band_gap_eV": 0.0, "magnetic_order": "none"}, "measured": ["Measured at an unlisted temperature: a = 7.387 Å (Rapp and Benediktsson, Physics Letters A 74, 449, 1979; COD 1538991). The relaxed volume is 1.7% smaller."], "notes_on_the_results": {"notes": ["Relaxed HfV₂: space group Fd-3m, 6 atoms in the primitive cell, 16.51 Å³ per atom, 9.40 g/cm³", "Neighbours: Hf has 12 V at 3.04 Å and 4 Hf at 3.18 Å. V has 6 V at 2.60 Å and 6 Hf at 3.04 Å [icosahedron].", "Formation energy: 0.040 eV per atom, from hcp Hf (space group P6_3/mmc) and bcc V (space group Im-3m).", "Magnetism: no moments. No lower state came from starting with parallel or opposed spins. The first, coarse run had moments, which died in the relaxation.", "Band gap (rVV10): none, so it is a metal. The density of states at the Fermi level, averaged over about 0.1 eV, is 2.53 per eV per atom."]}, "run_times": {"this_calculation": ["VASP, rVV10 single point, 10 runs: from 37 s (6 atoms, 6×6×6 k-mesh, light settings) to 3.1 min (6 atoms, 6×6×6 k-mesh, spin-polarised, light settings) on 16 vCPUs, summing to 16 min.", "The learned potential PET-OMat, finite-difference Hessian to precondition DFT's relaxation, 2 runs (6 atoms): 11 to 12 s each on 4 vCPUs (AMD EPYC).", "VASP, rVV10 relaxation, 2 runs (6 atoms, 6×6×6 k-mesh, spin-polarised, 3 steps): 3.4 to 3.5 min each on 16 vCPUs.", "VASP, rVV10 single point with band energies (6 atoms, 432 k-points, bands at 51 k-points): 1.8 min on 16 vCPUs (AMD EPYC).", "Together these used 6.7 vCPU-hours."]}}